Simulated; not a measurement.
{"formula": "Ag2ZnSnTe2S2", "space_group": "Fmm2", "property": "surface energy and work function", "of": {"face": "(1 1 1)", "terminations": ["half a plane of Te, with Sn at 0.75 Å beneath it as cut", "half a plane of Te, with Ag at 0.42 Å beneath it as cut"]}, "method": {"name": "r²SCAN+rVV10 on a slab", "program": "dft", "known_error": "In our r²SCAN tests, work functions were 0.2 eV too low on average and up to 0.7 (37 faces of 16 crystals), and five elements' mean surface energies within 21% of measurement; compounds' are untested."}, "notes": ["The surface stress is rough: in our test on one face of a metal, it went from 0.8 to 1.9 N/m with the mesh and the thickness.", "The cut leaves half of one plane on each side, and a face that ends in a whole plane can have very different values.", "The slab's two sides differ, so its energy and stress are their means, and any pair of numbers is in the order of the terminations.", "The slab is bare and stoichiometric. A learned potential (PET-OMat) chose its cut and starting positions, from which r²SCAN+rVV10 relaxed it, with its middle held. A reconstruction may have been missed, and no other thickness was tried.", "The values leave out spin–orbit coupling.", "The remaining notes are on the crystal's structure and ground state.", "r²SCAN+rVV10 puts Cu's and Ag's filled d levels too high, so such a compound's gap is typically 0.6 to 1.1 eV too narrow, and can close."], "caution": "Some of these results are doubtful; see the notes after them.", "values": {"mean_surface_energy_J_per_m2": 0.49, "work_function_eV": null, "mean_tensile_surface_stress_averaged_over_directions_N_per_m": 0.1, "outer_atoms_move_out_from_slab_middle_A": [{"Te": -0.62}, {"Te": -0.52}]}, "structure": {"cell": {"a": 8.039, "b": 8.58, "c": 12.425}, "sites": [["Ag", "8b", 0.25, 0.25, 0], ["Zn", "4a", 0, 0, 0.2076], ["Sn", "4a", 0, 0, 0.7222], ["Te", "8c", 0, 0.2347, 0.3451], ["S", "8d", 0.2492, 0, 0.1051]], "relaxed_in": "r²SCAN+rVV10", "starting_structure": "a calculated one from the Open Quantum Materials Database", "slab": {"atoms": 48, "thickness_A": 15.9, "surface_cell": {"a": 5.88, "b": 13.75, "gamma": 88.4}}}, "ground_state": {"method": "r²SCAN+rVV10", "program": "dft", "energy_above_hull_meV_per_atom": 114, "magnetic_order": "none"}, "notes_on_the_results": {"notes": ["The crystal has next to no gap, but the slab has one of 0.58 eV, and its Fermi level is taken at the middle of that. So its levels are unreliable, and aren't given as values.", "Relaxing forms new Te–Te bonds of 2.81 Å.", "It moves Sn atoms by up to 1.5 Å, so the values are of a face that has rearranged, and may no longer end as it was cut.", "The cut breaks 2.5 Ag–S (2.51 Å), 2.5 Ag–Te (2.79 Å), 2.5 Sn–S (2.49 Å), 1.2 Sn–Te (2.74 Å) and 1.2 Zn–Te (2.64 Å) bonds per nm², for the two new faces together.", "Another cut of this face gives 0.45 J/m², as the mean of its two sides."]}, "run_times": {"this_property": ["The learned potential PET-OMat, first guess at the structure, which DFT may not use (8 atoms): 7 s on 4 vCPUs (Intel Xeon).", "The learned potential PET-OMat, screening and relaxations of candidate slabs, 3 runs (at most 112 atoms): from 75 s (1 face) to 6.3 min (13 faces) on 16 vCPUs (AMD EPYC), summing to 9.3 min.", "r²SCAN+rVV10 relaxation in a fixed cell, 5 runs (cell with vacuum): from 50 s (24 atoms, 25 k-points, 6 steps) to 6.0 min (48 atoms, 28 k-points, 10 steps) on 16 vCPUs (AMD EPYC), summing to 14 min.", "r²SCAN+rVV10 single point, 4 runs: from 73 s (8 atoms, 1,100 k-points) to 3.1 min (8 atoms, 1,040 k-points) on 4 vCPUs, summing to 7.5 min.", "r²SCAN+rVV10 single point, 6 runs: from 73 s (24 atoms, 100 k-points, cell with vacuum) to 3.0 min (48 atoms, 50 k-points, cell with vacuum) on 16 vCPUs (AMD EPYC), summing to 12 min.", "r²SCAN+rVV10 single point with band energies, 2 runs (cell with vacuum): 2.1 min (24 atoms, 80 k-points, bands at 29 k-points) and 4.1 min (48 atoms, 40 k-points, bands at 22 k-points) on 16 vCPUs (AMD EPYC).", "Together these used 12 vCPU-hours.", "These runs were for 5 cuts of its faces together."]}}